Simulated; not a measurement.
{"formula": "Al", "space_group": "Fm-3m", "property": "the thermal expansion, the Grüneisen parameter, and the volume and bulk modulus when warm", "method": {"name": "quasi-harmonic phonons, starting from the crystal as relaxed in r²SCAN", "program": "The DFT code; the learned potential PET-OMAD; the learned potential PET-MAD; the learned potential PET-OMat", "settings": {"functional": "r2SCAN", "axes": false}, "run_in": "r²SCAN", "by_quantity": ["bulk modulus: r²SCAN, Reuss's bound at 300 K", "Grüneisen parameter, linear thermal expansion: r²SCAN, quasi-harmonic to first order, at 300 K", "heat capacity: r²SCAN, quasi-harmonic to first order, at constant pressure, with the electrons' part, if any, at 300 K", "mean linear thermal expansion: r²SCAN, quasi-harmonic to first order"], "in_general": "Phonons at a few wavevectors are calculated with the crystal pulled and pushed, after relaxing it in the chosen functional. Grüneisen's relation gives the expansion, at the volume of 0 K. Further anharmonicity and magnetic disorder are left out. For 50 simple crystals at 300 K, PBEsol and r²SCAN were typically 5–10% off measurement, and one time in ten a quarter off (Adachi, 2009; Corruccini and Gniewek, 1961; others). The DFT code gives the forces and stresses. Our own scripts take the compliance and the phonons by finite differences, and sum over the modes. Learned potentials, on structures that they relaxed, usually guide the choice of wavevectors and swelling.", "caveats": ["Learned potentials only chose its wavevectors and screened its stability.", "Here the full approximation takes each frequency as a straight line in the strain. In our test on seven cubic crystals, a fifth to a third of its rise over the first-order value came from that simplification.", "This first-order formula was chosen here over the full quasi-harmonic one because it matched measured expansions better, and this crystal may have been among those compared."]}, "caution": "Some of these results are doubtful; see the notes after them.", "values": {"mean_linear_thermal_expansion_at_300_K_by_r²SCAN_in_10⁻⁶/K": 17.0, "mean_linear_thermal_expansion_from_300_to_1000_K_by_r²SCAN_in_10⁻⁶/K": 18.5, "mean_Grüneisen_parameter_at_300_K_by_r²SCAN": 1.94, "thermal_pressure_coefficient_at_300_K_by_r²SCAN_in_MPa/K": 4.56, "Reuss_bulk_modulus_at_300_K_by_r²SCAN_in_GPa": "85.9 (and 92.4 at 0 K without vibrations)", "heat_capacity_at_constant_pressure_at_300_K_by_r²SCAN_in_J/(K·mol_of_atoms)": 23.4, "volume_at_300_K_with_vibrations_by_r²SCAN_in_Å³_per_atom": "16.21 (and 15.91 without them)", "mean_linear_thermal_expansion_at_300_K_in_the_full_quasi-harmonic_approximation_by_r²SCAN_in_10⁻⁶/K": 18.6, "share_of_the_positive_part_of_the_expansion_at_300_K_that_modes_with_a_negative_Grüneisen_parameter_cancel_by_r²SCAN_in_%": 0}, "structure": {"cell": {"a": 3.993}, "sites": [["Al", "4a", 0, 0, 0]], "relaxed_in": "r²SCAN", "starting_structure": "a measured one from the Crystallography Open Database"}, "notes_on_the_results": {"notes": ["Thermal expansion, quasi-harmonic to first order, in the DFT code with r²SCAN. The phonons are frozen waves at 6 special wavevectors, in supercells of up to 6 atoms, with the crystal pulled and pushed by up to 0.8%. The wavevectors were chosen by the learned potentials PET-OMAD and PET-MAD, which give 20.6 and 16.6 × 10⁻⁶/K for the mean coefficient, on structures that the potentials relaxed and DFT didn't. In our tests such a set typically missed a denser one's mean coefficient by 1%, and one time in ten by 4%.", "At 300 K the mean linear coefficient is 17.0 × 10⁻⁶/K. The mean coefficient is 8.6 at 100 K, 15.0 at 200 K, 17.9 at 400 K, 18.3 at 500 K, 18.8 at 700 K and 19.1 at 1000 K, and averages 18.5 from 300 to 1000 K. By 1300 K its mean length has changed by over 1.7%, beyond which this first-order theory isn't trusted. At face value, and if the crystal stays solid, it gives 19.4 at 1300 K. The modes and the stiffness are kept as at 0 K, so a real crystal's coefficient usually rises further when hot.", "At 300 K the coefficient is the mean Grüneisen parameter, 1.94, times the heat capacity, 2.35 J/(K cm³), over three times the bulk modulus, 89.2 GPa by Reuss's bound, all at the volume that zero-point motion gives at 0 K. The first two multiply to the thermal pressure coefficient, by which the pressure rises at fixed volume: 4.56 MPa/K. The full quasi-harmonic approximation, which lets the crystal soften as it swells, gives 18.6 × 10⁻⁶/K, which is no surer. Here the full approximation takes each frequency as a straight line in the strain. In our test on seven cubic crystals, a fifth to a third of its rise over the first-order value came from that simplification.", "The lowest third of the modes, at 157 cm⁻¹ on average, have a Grüneisen parameter of 1.94, and add 5.9 × 10⁻⁶/K to the mean coefficient. For the middle third (226 cm⁻¹) those are 1.99 and 5.8, and for the highest (302 cm⁻¹) 1.89 and 5.1. In our test, a finer set of wavevectors typically moved such a parameter by under 0.1, but by up to 0.4, and a frequency by up to 6%. The electrons add 0.2 × 10⁻⁶/K to the mean coefficient. No mode at these wavevectors has a negative Grüneisen parameter.", "Zero-point motion changes the static crystal's volume by +0.91%, and warming to 300 K by a further +0.95%, which makes 16.21 Å³ per atom. That takes the bulk modulus from the static crystal's 92.4 GPa to 85.9. The heat capacity at 300 K is 22.7 J/(K·mol of atoms) at constant volume, and 23.4 at constant pressure. Of each, 0.3 is the electrons'.", "The calculated modes' frequencies follow, in cm⁻¹ at the volume of 0 K, with each one's Grüneisen parameter under an even pressure in brackets. At q = (1/6, 1/6, 1/6), which stands for 7.4% of the zone: 2 × 90 (1.91), 174 (2.02). At L, which stands for 3.7% of the zone: 2 × 160 (2.01), 329 (2.04). At q = (1/2, 1/6, 1/6), which stands for 22.2% of the zone: 159 (2.17), 171 (1.88), 272 (1.92). At q = (1/2, 1/2, 1/6), which stands for 22.2% of the zone: 170 (1.74), 212 (1.94), 317 (1.90). At q = (5/6, 1/6, 1/6), which stands for 22.2% of the zone: 209 (2.13), 242 (2.02), 318 (1.84). At q = (5/6, 1/2, 1/6), which stands for 22.2% of the zone: 207 (2.01), 270 (1.81), 309 (1.92). Here q is in the reciprocal axes of the conventional cell.", "In DFT the crystal is stable at the wavevectors that were calculated, near the volume that zero-point motion gives it, and hasn't been tested elsewhere. The electrons are smeared by 0.25 eV, which can hide an instability that comes from states near the Fermi level. The crystal is stable throughout the zone in the learned potentials PET-OMAD, PET-MAD and PET-OMat, on structures that the potentials relaxed and DFT didn't. Left out are defects, melting and other changes of phase, and any anharmonicity beyond the modes' shift with strain. In our test the first-order coefficient in plain r²SCAN was 14 to 32% too low for Li, Na, K, Mg and Al."], "on_the_method": {"caveats": ["The crystal is stable throughout the zone in the learned potentials PET-OMAD, PET-MAD and PET-OMat, on structures that the potentials relaxed and DFT didn't. Left out are defects, melting and other changes of phase, and any anharmonicity beyond the modes' shift with strain. In our test the first-order coefficient in plain r²SCAN was 14 to 32% too low for Li, Na, K, Mg and Al.", "The wavevectors were chosen by the learned potentials PET-OMAD and PET-MAD, which give 20.6 and 16.6 × 10⁻⁶/K for the mean coefficient, on structures that the potentials relaxed and DFT didn't. In our tests such a set typically missed a denser one's mean coefficient by 1%, and one time in ten by 4%.", "For the middle third (226 cm⁻¹) those are 1.99 and 5.8, and for the highest (302 cm⁻¹) 1.89 and 5.1. In our test, a finer set of wavevectors typically moved such a parameter by under 0.1, but by up to 0.4, and a frequency by up to 6%."]}}, "run_times": {"this_calculation": ["The learned potential PET-OMAD, relaxation, and quasi-harmonic phonons in supercells (1-atom unit cell): 23 s on 4 vCPUs (AMD EPYC).", "The learned potential PET-MAD, relaxation, and quasi-harmonic phonons in supercells (1-atom unit cell): 35 s on 4 vCPUs (AMD EPYC).", "The learned potential PET-OMat, relaxation, and quasi-harmonic phonons in supercells (1-atom unit cell): 25 s on 4 vCPUs (AMD EPYC).", "r²SCAN single point, 18 runs: from 2 s (1 atom, 24×24×24 k-mesh) to 24 s (6 atoms, 288 k-points) on 4 vCPUs, summing to 3.0 min.", "Together these used 18 vCPU-minutes."]}}